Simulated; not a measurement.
{"formula": "Ba4Fe3O10", "space_group": "I4/mmm", "property": "magnetic ordering temperature, exchange couplings and magnons", "method": {"name": "r²SCAN linear response, with a classical Monte Carlo", "program": "The DFT code and UppASD 6.0.2"}, "notes": ["The spins are turned slightly, with all the electrons free to relax, and the energy is mapped on E = −Σ J e·e over pairs of unit vectors, so a positive J favours parallel spins.", "The magnons are from linear spin-wave theory without anisotropy, and the long waves depend too much on distant couplings to be settled. The higher magnons would be broadened by the electrons' spin flips.", "The response leaves out the U with which the crystal was relaxed.", "The Curie–Weiss temperature is much rougher than an ordering temperature, and can have the wrong sign where couplings compete.", "A coupling's neighbours are the number of such pairs that an atom of its first site has, on average.", "An element's sites are numbered as they come in the structure.", "The remaining notes are on the crystal's structure and ground state.", "r²SCAN+U can choose the wrong magnetic order, or give one to a crystal that really has none."], "caution": "Some of these results are doubtful; see the notes after them.", "structure": {"cell": {"a": 3.98, "c": 28.997}, "sites": [["Ba", "4e", 0, 0, 0.2991], ["Ba", "4e", 0, 0, 0.4321], ["Fe", "2a", 0, 0, 0], ["Fe", "4e", 0, 0, 0.137], ["O", "4c", 0, 0.5, 0], ["O", "4e", 0, 0, 0.0708], ["O", "4e", 0, 0, 0.2028], ["O", "8g", 0, 0.5, 0.1375]], "relaxed_in": "r²SCAN+U (U = 2.5 eV on Fe)", "starting_structure": "a calculated one from the Alexandria database"}, "values": {"curie_temperature_K": null, "mean_field_temperature_K": 609, "curie_weiss_temperature_K": 584, "model_keeps_the_order": true, "magnon_bandwidth_meV": 187, "mean_spins_with_what_they_induce_μB": {"Fe1": 4.31, "Fe2": 3.84}, "chief_couplings": [{"pair": "Fe1–Fe2", "distance_Å": 3.97, "neighbours": 2, "J_meV": 33.1}, {"pair": "Fe1–Fe2", "distance_Å": 5.62, "neighbours": 8, "J_meV": -2.5}, {"pair": "Fe1–Fe1", "distance_Å": 3.98, "neighbours": 4, "J_meV": 28.4}, {"pair": "Fe1–Fe1", "distance_Å": 5.63, "neighbours": 4, "J_meV": -2.7}, {"pair": "Fe1–Fe1", "distance_Å": 7.96, "neighbours": 4, "J_meV": -3.9}, {"pair": "Fe2–Fe2", "distance_Å": 3.98, "neighbours": 4, "J_meV": 42.7}, {"pair": "Fe2–Fe2", "distance_Å": 5.63, "neighbours": 4, "J_meV": -2.5}, {"pair": "Fe2–Fe2", "distance_Å": 7.13, "neighbours": 4, "J_meV": 0.14}]}, "ground_state": {"method": "r²SCAN+U", "program": "dft", "energy_above_hull_meV_per_atom": 24, "magnetic_order": "ferromagnetic"}, "notes_on_the_results": {"notes": ["An oxide or a halide without a gap is often a false metal, whose couplings can be far from the real crystal's.", "In this calculation it is a metal. The moments on O1 (0.19 μB), O2 (0.17 μB), O3 (0.12 μB) and O4 (0.14 μB) count as induced, and not as spins. Induced moments are by Hirshfeld's partitioning.", "All of one atom's couplings add up to: Fe1 +127, Fe2 +166 meV. The model fades them out between 12 and 24 Å, and each sum is of the faded ones, though the chief couplings are given whole.", "This order isn't quite stable in the model, but cooling it in UppASD finds nothing that is lower by a thousandth of its energy.", "In a classical Monte Carlo (UppASD) it orders at 205 K, against 609 K in mean field. In two directions or three the order has next to no stiffness against a slow twist, since its couplings are weak there, or cancel. The Monte Carlo's figure then rests on what little holds the order together, and on the shape of the sample that was simulated, so it isn't given as a value. Whether and where the real crystal orders would also depend on quantum fluctuations and on the anisotropy, which is left out.", "The response is on a k-mesh of 392 points, with a smearing of 0.1 eV.", "A metal's distant couplings converge slowly. In our test on 142 metals of up to 16 atoms, by the force theorem, a k-mesh 1.5 times as fine, with the couplings faded out by 36 Å, changed the mean-field temperature by a median 1%. It changed those stiffnesses and magnon speeds that we would give as values by a median 3%, and one in ten by over 14%, and it reversed the order's stability against small turns in 9 of the metals.", "The remaining notes are on the crystal's structure and ground state.", "Another structure of this formula, one built by analogy with a form of Ba₄Ru₃O₁₀, in space group Cmce, lies 10 meV per atom below the crystal.", "The Fe ions lie on a symmetry axis and, by a rough count from the net moment, may have their d level partly filled, and no run started from a Jahn–Teller distortion that alternates from ion to ion. So r²SCAN+U could have missed a gap that needs such a distortion, or an order of the orbitals or charges.", "The crystal comes out as a metal with its U, which suits insulators: a U favours moments, and an order of charges or orbitals that would open a gap can be missed."]}, "run_times": {"this_property": ["r²SCAN single point (17 atoms, 81 k-points, spin-polarised, light settings): 34 s on 4 vCPUs (Intel Xeon).", "r²SCAN single point with exchange couplings (17 atoms, 392 k-points, spin-polarised): 12 min on 4 vCPUs (Intel Xeon).", "UppASD, classical Heisenberg Monte Carlo temperature scan with the model's ground state and spin waves (3 spins and 1,148 couplings per cell, supercells of some thousands of spins): 16 min on 2 vCPUs (AMD EPYC).", "Together these used 83 vCPU-minutes."]}}